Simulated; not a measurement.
{"interface": "Cu(111) under a silica sheet that faces it with 4 methyl groups", "series": ["Cu(111) under sheets of methylated silica", "Metals under a silica sheet that faces them with 4 methyl groups"], "model": "One (111) layer of cristobalite, Si8O12 in a cell, with four methyl groups on its far side, stands for a low-k film. It takes the lattice of a slab of four metal layers, of which two are held. A real film is amorphous, porous and thicker, and a deposited metal can react with it.", "method": "Plane-wave PAW calculations in the DFT code, at 0 K and with no zero-point energy, in a cell 30 Å high with a dipole correction, and a smooth cutoff centred on 570 eV. The structures were relaxed in r²SCAN+rVV10, with 3×3 k-points and 0.25 eV of Gaussian smearing. The values are single points on those, at that lattice. The functionals have 4×4 or 5×5 k-points and 0.2 eV of Gaussian smearing, extrapolated to none, and a search for lower electronic states. The RPA is on PBEsol's orbitals, without spin, on 3×3 k-points with 0.1 eV of Fermi–Dirac smearing and a screening cutoff of 200 eV.", "search": "The learned potential PET-MAD and D3 relaxed 96 random starts of the sheet on the metal, and 48 of the free one. r²SCAN+rVV10 then relaxed 5 and 4 of the low forms in which the sheet stayed whole, and the lowest of each counts. No reaction of the groups was searched for.", "known_errors": "With 2×2 k-points, or a screening cutoff of 150 eV, the RPA's values moved by up to 0.014 J/m² (4%) in three cases on Ru, and by up to 0.026 (14%) in two on Cu. Finer runs than ours didn't finish. With a methylated sheet raised by 4.5 Å, on Ru and on Cu, it gave within 0.003 J/m² of zero. In five cases another random search moved r²SCAN+rVV10's value by under 1% in four, and by 0.04 J/m² (14%) in one. One sheet lacks the dispersion of a thicker film's deeper layers, so its works are probably low.", "lab_check": "This sort has had no lab check, as a brief search found no measured work of adhesion on a low-k film. The nearest value that we have, compared after ours were known, is 0.8 J/m² for solid Cu on SiO2 at 500 °C (Furuya 1995, doi:10.1063/1.360604, from its abstract). For Cu under the hydroxylated sheet the RPA is 82% below that, and r²SCAN+rVV10 63%, though that silica's surface groups are unknown to us.", "doubts": ["Some of these results are doubtful; see the notes after them."], "result": {"quantity": "the work of adhesion, in J/m²", "about": "It's against the bare metal and the free sheet, each relaxed on that lattice. In each method the sheet was also raised rigidly by 0.2 and 0.5 Å, and the work is the largest on a parabola through those three points, within that range, so a rise of 0 means there or closer.", "values": {"r²SCAN+rVV10": 0.193, "r²SCAN": 0.053, "rev-vdW-DF2": 0.138, "RPBE+D4": 0.207, "RPA": 0.102}, "rise_of_the_sheet_A": {"r²SCAN+rVV10": 0.0, "r²SCAN": 0.24, "rev-vdW-DF2": 0.13, "RPBE+D4": 0.0, "RPA": 0.28}}, "r²SCAN+rVV10": {"area_A2": 87.8, "shortest_distance_to_the_metal_A": {"C": 3.27, "H": 2.56, "O": 5.15, "Si": 4.97}, "work_function_eV": {"bare": 4.91, "covered, which includes the sheet's own dipole": 4.27}, "free_sheets_vacuum_level_on_its_far_side_less_its_near_sides_eV": 0.0, "bader_charge_of_the_sheet_e": -0.07}, "structure": {"about": "Relaxed in r²SCAN+rVV10, in Å.", "cell": [[10.07, 0.0, 0.0], [-5.035, 8.721, 0.0], [0.0, 0.0, 30.0]], "atoms": ["Cu -0.000 -0.000 7.500", "Cu 1.259 -0.727 9.556", "Cu 2.518 -1.453 11.590", "Cu 3.776 -2.180 13.627", "Cu -1.259 2.180 7.500", "Cu -0.000 1.453 9.556", "Cu 1.258 0.728 11.590", "Cu 2.516 0.003 13.619", "Cu -2.518 4.360 7.500", "Cu -1.259 3.634 9.556", "Cu 0.001 2.908 11.591", "Cu 1.257 2.181 13.630", "Cu -3.776 6.541 7.500", "Cu -2.518 5.814 9.556", "Cu -1.260 5.089 11.589", "Cu -0.002 4.364 13.621", "Cu 2.517 -0.000 7.500", "Cu 3.776 -0.727 9.556", "Cu 5.034 -1.453 11.590", "Cu 6.292 -2.180 13.622", "Cu 1.259 2.180 7.500", "Cu 2.517 1.453 9.556", "Cu 3.776 0.727 11.589", "Cu 5.034 0.001 13.619", "Cu -0.000 4.360 7.500", "Cu 1.259 3.634 9.556", "Cu 2.516 2.907 11.591", "Cu 3.777 2.180 13.619", "Cu -1.259 6.541 7.500", "Cu -0.000 5.814 9.556", "Cu 1.258 5.087 11.589", "Cu 2.516 4.363 13.618", "Cu 5.035 -0.000 7.500", "Cu 6.294 -0.727 9.556", "Cu 7.553 -1.454 11.591", "Cu 8.809 -2.180 13.631", "Cu 3.776 2.180 7.500", "Cu 5.035 1.453 9.556", "Cu 6.294 0.729 11.590", "Cu 7.552 -0.000 13.621", "Cu 2.517 4.360 7.500", "Cu 3.776 3.634 9.556", "Cu 5.036 2.907 11.590", "Cu 6.292 2.181 13.631", "Cu 1.259 6.541 7.500", "Cu 2.517 5.814 9.556", "Cu 3.776 5.089 11.591", "Cu 5.035 4.360 13.620", "Cu 7.552 -0.000 7.500", "Cu 8.811 -0.727 9.556", "Cu 10.068 -1.454 11.591", "Cu 11.327 -2.181 13.616", "Cu 6.294 2.180 7.500", "Cu 7.552 1.453 9.556", "Cu 8.810 0.727 11.589", "Cu 10.069 0.002 13.620", "Cu 5.035 4.360 7.500", "Cu 6.294 3.634 9.556", "Cu 7.551 2.906 11.591", "Cu 8.811 2.180 13.619", "Cu 3.776 6.541 7.500", "Cu 5.035 5.814 9.556", "Cu 6.293 5.087 11.588", "Cu 7.552 4.362 13.620", "Si 6.067 2.234 18.632", "Si 6.219 -0.725 19.597", "O 5.678 0.739 19.140", "O 4.716 3.139 18.703", "O 7.186 2.859 19.641", "C 6.689 2.201 16.897", "H 5.917 1.813 16.222", "H 7.568 1.556 16.809", "H 6.966 3.203 16.556", "C 6.299 -0.829 21.435", "H 6.704 -1.793 21.750", "H 6.937 -0.042 21.843", "H 5.304 -0.721 21.872", "Si 8.801 -2.119 18.685", "Si 8.612 -5.026 19.729", "O 8.210 -3.517 19.270", "O 7.692 -0.957 18.941", "O 10.157 -1.763 19.507", "C 9.164 -2.258 16.884", "H 9.876 -3.065 16.687", "H 9.587 -1.325 16.497", "H 8.250 -2.472 16.320", "C 9.225 -5.046 21.465", "H 9.525 -6.053 21.762", "H 10.096 -4.394 21.564", "H 8.458 -4.701 22.160", "Si 1.143 2.131 18.605", "Si 1.272 -0.695 19.821", "O 1.206 0.509 18.722", "O -0.342 2.602 19.053", "O 2.240 2.775 19.624", "C 1.483 2.632 16.865", "H 0.752 2.173 16.188", "H 2.482 2.320 16.547", "H 1.411 3.717 16.746", "C 1.103 -0.039 21.533", "H 0.143 0.471 21.648", "H 1.150 -0.841 22.271", "H 1.894 0.680 21.753", "Si 3.679 -2.187 18.592", "Si 3.584 -5.090 19.639", "O 3.477 -3.800 18.648", "O 2.695 -1.471 19.677", "O 5.214 -1.860 19.013", "C 3.328 -1.601 16.881", "H 4.001 -2.100 16.174", "H 3.481 -0.522 16.791", "H 2.300 -1.823 16.579", "C 4.017 -4.564 21.350", "H 3.288 -3.848 21.736", "H 4.057 -5.415 22.032", "H 4.998 -4.081 21.352"]}, "notes_on_the_results": {"doubts": ["In RPA the DFT code warned of large_rpa_mesh_correction."]}, "run_times": ["r²SCAN+rVV10 relaxation of a bulk crystal, in the DFT code (4 atoms): 12 s on 8 vCPUs (AMD EPYC).", "r²SCAN+rVV10 relaxation, in the DFT code, 6 runs (64 to 116 atoms): 9 to 31 s each on one H200.", "relaxations with the learned potential PET-MAD and D3, and not DFT, 2 runs (52 to 116 atoms): 104 to 982 s each on 16 vCPUs (AMD EPYC, Intel Xeon).", "r²SCAN+rVV10 relaxation, in the DFT code, 4 runs (52 atoms): 49 to 89 s each on 16 vCPUs (AMD EPYC).", "r²SCAN+rVV10 single point, in the DFT code, 3 runs (64 to 116 atoms): 16 to 50 s each on one H200.", "r²SCAN+rVV10 single point, in the DFT code, 3 runs (52 to 116 atoms): 12 to 46 s each on one H100.", "r²SCAN single point, in the DFT code, 4 runs (52 to 116 atoms): 14 to 42 s each on one H200.", "r²SCAN single point, in the DFT code (116 atoms): 43 s on one H100.", "rev-vdW-DF2 single point, in the DFT code (116 atoms): 33 s on one H100.", "rev-vdW-DF2 single point, in the DFT code, 4 runs (52 to 116 atoms): 11 to 32 s each on one H200.", "RPBE+D4 single point, in the DFT code (116 atoms): 27 s on one H100.", "RPBE+D4 single point, in the DFT code, 4 runs (52 to 116 atoms): 13 to 28 s each on one H200.", "RPA@PBEsol single point, in the DFT code, 5 runs (52 to 116 atoms): 82 to 603 s each on one H200."]}